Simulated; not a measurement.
{"material": "amorphous SiO₂/largely crystalline HfO₂ with an oxide layer of 75% Ce and 25% Lu", "family": "dipole layers between amorphous silica and largely crystalline hafnia", "design": {"dopant": "Lu", "codopant": "Ce", "share": 75}, "added_cations_1e14_per_cm2": {"Ce": 5.44, "Lu": 1.81}, "method": "Learned potentials made this structure. NEP89 quenched the two films, and PET-MAD relaxed them, and then, with every mass set to 25 u, melted the middle of the stack at 5000 K, held it at 3200 K for 4.5 ps, cooled it to 1400 K in 9 ps and then to 100 K, and relaxed it. r²SCAN at 500 eV (PAW, Γ point, dipole correction) then relaxed it for up to 12 steps, towards 0.12 eV/Å. Atoms tagged 0 stayed where the potentials put them, and those tagged 2 moved as one body. The undoped stacks' and crystalline oxides' values were calculated beforehand in the DFT code, with the same PAW files. A threshold shift is the vacuum step of a blank, which is the same stack with a layer of HfO₂, less this stack's.", "check_against_measurements": "This method missed its check: for six elements, differences between mean shifts were 0.32 V off, where 0.25 was allowed and predicting no change gives 0.44. That supports a large change's direction, and not its size. The other quantities are unchecked. No measured shift was compared for Ce. No measured shift was compared for Lu.", "limits": "There is no silicon channel, gate metal or fixed charge, and the layer was put at the interface by hand. The potentials have no explicit long-range electrostatics. PET-MAD's energies favour large dipoles more than r²SCAN's do, so it probably exaggerates differences between layers. The slab's free faces can set its gap. The melt's height is fixed by an assumed volume for each oxide, which the added thickness mostly repeats.", "note": "This is one small glass. Its step scatters from glass to glass by 0.6 to 1.2 V, depending on the layer, so only the mean of many is a prediction. A state's shares are as the DFT code divides it among the atoms, and another division would give other shares.", "zero_of_the_shifts": "The blank only adds HfO₂ to HfO₂, which should shift nothing, yet its vacuum step lies 0.26 ± 0.05 V from that of the stack with no layer, for an unknown cause. So the zero of these shifts is unsure by about that much, and those from the blank were mostly more negative than the measured ones.", "threshold_shift_of_all_cells_V": {"mean": -0.427, "standard_error": 0.062, "cells": 127, "mean_from_the_stack_with_no_layer": -0.159}, "r2SCAN": {"vacuum_step_hafnia_less_silica_eV": -1.213, "slab_gap_eV": 1.267, "highest_filled_state_shares": {"Si": 0.0, "O": 0.89, "Hf": 0.05, "Ce": 0.07, "Lu": 0.0}, "lowest_empty_state_shares": {"Si": 0.0, "O": 0.04, "Hf": 0.0, "Ce": 0.96, "Lu": 0.0}, "threshold_shift_V": -0.704, "largest_force_left_eV_per_angstrom": 0.119, "dopants": {"Ce": {"effective_coordination_number": 5.06, "oxygen_bond_angstrom": 2.238, "share_of_its_oxygens_on_Si": 0.37, "share_of_its_oxygens_on_Hf": 0.63}, "Lu": {"effective_coordination_number": 5.04, "oxygen_bond_angstrom": 2.205, "share_of_its_oxygens_on_Si": 0.78, "share_of_its_oxygens_on_Hf": 0.44}}, "Si_O_Si_bridges": 40, "oxygens_on_one_Si": 16, "O_O_bonds": 0}, "structure_from_the_learned_potentials": {"cell_angstrom": [10.5, 10.5, 29.0], "elements": "Si Si O O Si O Si O O O O O Si O O O Si O O O O Si O O Si O O O O O Si O O O O O O Si O O Si O O O Si O O O O O O Si O Si O O O Si O Si Si O Si Si Si Si Si O Si O Si O O O O Hf O Hf O O Hf O O Hf Hf Hf O Hf Hf O Hf O O O O O O O O Hf Hf O O O Hf Hf O Hf O O O O O Hf O O Hf Hf O O O Hf O O O O O Hf O O O Hf Hf O O O O Hf Hf Hf O O O O O O O Ce O O Lu Ce O O Ce Ce O O Lu O O O O O Ce O Ce", "tags": "11101100101010010100111100111001100011101110011100100000011110100000011022212222111112112111122221212221221222112112221111211121112221221121212111111111111111111111111", "positions_angstrom": [[0.464, 7.322, 10.975], [4.238, 8.012, 13.407], [9.745, 7.453, 9.878], [8.092, 8.083, 7.633], [0.255, 3.012, 8.947], [2.482, 9.905, 15.773], [3.524, 4.917, 7.658], [3.116, 3.634, 6.714], [9.499, 7.481, 20.142], [4.098, 6.416, 5.167], [4.781, 2.668, 11.573], [0.769, 2.7, 5.737], [1.981, 8.83, 16.863], [2.774, 8.664, 6.136], [2.64, 6.227, 7.299], [7.626, 1.575, 9.591], [5.498, 5.743, 5.799], [0.503, 4.418, 9.7], [1.29, 6.825, 5.211], [4.812, 10.078, 5.731], [4.771, 9.565, 13.805], [5.187, 4.233, 11.552], [0.758, 8.889, 11.4], [5.389, 9.738, 10.112], [6.309, 0.128, 5.925], [5.06, 5.32, 7.305], [4.408, 7.962, 11.757], [3.869, 5.177, 11.568], [3.283, 4.611, 9.18], [6.863, 2.955, 7.368], [2.055, 2.389, 6.694], [5.084, 1.687, 9.019], [0.585, 3.782, 13.092], [10.346, 6.828, 7.552], [1.585, 2.335, 8.252], [8.13, 5.674, 8.646], [0.686, 8.045, 16.244], [10.379, 10.099, 12.114], [8.992, 0.023, 11.3], [6.619, 6.899, 5.743], [8.684, 1.533, 10.779], [10.05, 2.17, 10.17], [6.252, 7.194, 9.914], [3.594, 10.123, 8.166], [2.75, 7.057, 5.906], [8.215, 2.496, 12.017], [6.068, 4.535, 10.182], [6.945, 8.497, 12.063], [6.418, 1.572, 5.166], [9.166, 7.465, 5.311], [0.657, 0.948, 12.433], [3.431, 10.082, 6.559], [10.021, 4.987, 5.8], [7.791, 7.989, 6.025], [2.642, 0.963, 6.195], [6.151, 4.342, 5.191], [6.517, 0.387, 7.51], [2.55, 4.873, 10.591], [1.757, 6.356, 10.659], [4.316, 0.308, 9.47], [3.255, 2.065, 11.628], [9.66, 3.036, 7.721], [7.082, 5.784, 9.963], [9.029, 7.041, 8.472], [10.364, 6.546, 5.941], [6.956, 3.012, 5.735], [6.589, 1.735, 8.395], [8.534, 3.008, 5.338], [9.867, 3.431, 6.146], [10.401, 6.622, 12.345], [5.736, 8.374, 10.94], [7.341, 9.453, 5.472], [5.96, 7.414, 23.828], [8.353, 9.163, 21.821], [3.153, 0.413, 23.776], [5.581, 3.869, 17.593], [5.632, 2.164, 22.017], [9.77, 0.41, 22.306], [5.96, 0.414, 23.829], [3.103, 9.165, 21.819], [8.762, 7.835, 16.575], [1.727, 1.872, 18.849], [7.838, 9.647, 15.832], [3.606, 2.074, 19.49], [1.652, 3.292, 17.244], [7.104, 9.163, 23.406], [5.226, 9.632, 16.829], [8.36, 2.453, 19.663], [4.518, 7.414, 22.302], [8.989, 2.316, 14.812], [2.775, 8.78, 19.755], [5.158, 1.866, 18.044], [8.833, 7.374, 14.661], [5.632, 5.663, 22.016], [3.102, 2.165, 21.819], [0.711, 0.41, 23.832], [3.102, 5.667, 21.82], [3.043, 1.61, 13.176], [8.401, 3.915, 23.78], [3.349, 5.623, 19.49], [1.856, 5.661, 23.407], [5.96, 3.915, 23.83], [0.381, 9.162, 22.019], [7.107, 3.711, 18.831], [7.105, 5.663, 23.407], [1.856, 2.162, 23.407], [3.203, 8.016, 17.649], [7.105, 2.163, 23.407], [0.71, 3.912, 23.835], [3.151, 3.914, 23.775], [4.911, 5.78, 18.105], [9.417, 6.191, 17.631], [8.352, 2.165, 21.822], [5.416, 7.769, 17.728], [3.927, 0.192, 20.058], [3.152, 7.414, 23.778], [9.768, 7.411, 22.307], [4.519, 3.915, 22.302], [1.505, 9.632, 18.274], [4.331, 7.502, 19.998], [2.831, 2.315, 15.721], [10.366, 5.707, 19.313], [0.38, 5.662, 22.02], [7.261, 0.629, 19.686], [0.547, 1.524, 16.514], [9.292, 9.445, 17.949], [0.38, 2.162, 22.022], [7.27, 2.98, 13.905], [4.245, 3.912, 20.234], [9.777, 0.46, 20.127], [0.712, 7.412, 23.831], [1.857, 9.16, 23.406], [9.768, 3.911, 22.308], [6.336, 1.202, 14.352], [8.402, 7.414, 23.781], [8.402, 0.412, 23.779], [6.92, 7.096, 16.682], [8.442, 9.215, 19.79], [4.52, 0.415, 22.304], [0.06, 0.624, 18.18], [5.631, 9.164, 22.016], [1.644, 5.046, 18.597], [8.352, 5.666, 21.822], [0.636, 4.062, 15.652], [5.434, 7.129, 14.066], [6.613, 3.643, 15.886], [9.626, 4.019, 20.274], [6.786, 0.356, 17.575], [2.277, 3.297, 11.138], [3.535, 3.677, 17.911], [7.266, 6.355, 13.374], [4.058, 0.716, 15.028], [8.706, 1.634, 17.828], [6.086, 4.426, 12.895], [9.087, 4.024, 16.319], [9.787, 4.421, 11.798], [7.98, 5.763, 11.328], [2.699, 7.767, 13.801], [0.599, 7.784, 14.072], [9.877, 9.501, 13.539], [1.708, 7.123, 19.905], [6.776, 8.679, 18.861], [3.239, 0.797, 10.589], [8.472, 4.674, 13.952], [0.829, 2.044, 14.325], [10.184, 3.686, 18.007], [7.345, 9.729, 13.858]]}, "structure_after_r2SCAN": {"cell_angstrom": [10.5, 10.5, 29.0], "elements": "Si Si O O Si O Si O O O O O Si O O O Si O O O O Si O O Si O O O O O Si O O O O O O Si O O Si O O O Si O O O O O O Si O Si O O O Si O Si Si O Si Si Si Si Si O Si O Si O O O O Hf O Hf O O Hf O O Hf Hf Hf O Hf Hf O Hf O O O O O O O O Hf Hf O O O Hf Hf O Hf O O O O O Hf O O Hf Hf O O O Hf O O O O O Hf O O O Hf Hf O O O O Hf Hf Hf O O O O O O O Ce O O Lu Ce O O Ce Ce O O Lu O O O O O Ce O Ce", "tags": "11101100101010010100111100111001100011101110011100100000011110100000011022212222111112112111122221212221221222112112221111211121112221221121212111111111111111111111111", "positions_angstrom": [[0.497, 7.233, 10.941], [4.279, 7.936, 13.318], [9.771, 7.422, 9.873], [8.092, 8.083, 7.633], [0.239, 2.985, 8.93], [2.564, 9.691, 15.564], [3.524, 4.917, 7.658], [3.116, 3.634, 6.714], [9.64, 7.539, 19.983], [4.098, 6.416, 5.167], [4.807, 2.623, 11.56], [0.769, 2.7, 5.737], [2.083, 8.667, 16.716], [2.774, 8.664, 6.136], [2.64, 6.227, 7.299], [7.642, 1.561, 9.569], [5.498, 5.743, 5.799], [0.326, 4.401, 9.686], [1.29, 6.825, 5.211], [4.812, 10.078, 5.731], [4.783, 9.51, 13.66], [5.281, 4.166, 11.542], [0.81, 8.78, 11.415], [5.392, 9.727, 10.077], [6.309, 0.128, 5.925], [5.06, 5.32, 7.305], [4.434, 7.889, 11.674], [4.0, 5.161, 11.6], [3.312, 4.606, 9.188], [6.863, 2.955, 7.368], [2.055, 2.389, 6.694], [5.088, 1.691, 9.02], [0.59, 3.816, 13.091], [10.346, 6.828, 7.552], [1.585, 2.335, 8.252], [8.13, 5.674, 8.646], [0.776, 7.861, 16.157], [10.36, 9.993, 12.037], [9.038, -0.106, 11.128], [6.619, 6.899, 5.743], [8.729, 1.431, 10.72], [10.094, 2.085, 10.136], [6.257, 7.157, 9.864], [3.594, 10.123, 8.166], [2.75, 7.057, 5.906], [8.264, 2.336, 11.999], [6.13, 4.472, 10.165], [6.968, 8.502, 11.979], [6.418, 1.572, 5.166], [9.166, 7.465, 5.311], [0.643, 0.839, 12.346], [3.431, 10.082, 6.559], [10.021, 4.987, 5.8], [7.791, 7.989, 6.025], [2.642, 0.963, 6.195], [6.151, 4.342, 5.191], [6.517, 0.387, 7.51], [2.701, 4.89, 10.643], [1.808, 6.282, 10.636], [4.324, 0.306, 9.452], [3.265, 2.058, 11.585], [9.66, 3.036, 7.721], [7.101, 5.762, 9.958], [9.029, 7.041, 8.472], [10.364, 6.546, 5.941], [6.956, 3.012, 5.735], [6.589, 1.735, 8.395], [8.534, 3.008, 5.338], [9.867, 3.431, 6.146], [10.426, 6.508, 12.285], [5.753, 8.35, 10.872], [7.341, 9.453, 5.472], [6.101, 7.414, 23.623], [8.494, 9.163, 21.616], [3.294, 0.414, 23.571], [5.718, 3.841, 17.503], [5.772, 2.164, 21.812], [9.91, 0.41, 22.102], [6.101, 0.415, 23.624], [3.244, 9.165, 21.614], [8.883, 7.654, 16.533], [2.034, 1.631, 18.57], [7.883, 9.439, 15.751], [3.781, 2.017, 19.367], [1.788, 3.16, 17.198], [7.245, 9.163, 23.201], [5.257, 9.556, 16.633], [8.694, 2.348, 19.426], [4.659, 7.414, 22.097], [9.023, 2.186, 14.751], [2.924, 8.749, 19.568], [5.248, 1.87, 17.907], [8.995, 7.198, 14.627], [5.772, 5.663, 21.811], [3.243, 2.165, 21.614], [0.852, 0.411, 23.627], [3.243, 5.667, 21.615], [3.021, 1.582, 13.112], [8.542, 3.915, 23.576], [3.434, 5.559, 19.268], [1.997, 5.661, 23.202], [6.101, 3.915, 23.625], [0.522, 9.163, 21.814], [7.44, 3.592, 18.47], [7.246, 5.663, 23.202], [1.997, 2.162, 23.202], [3.315, 7.841, 17.456], [7.246, 2.163, 23.202], [0.851, 3.912, 23.63], [3.292, 3.914, 23.57], [5.066, 5.733, 17.976], [9.524, 5.951, 17.573], [8.493, 2.165, 21.617], [5.544, 7.675, 17.503], [4.132, 0.146, 19.887], [3.293, 7.414, 23.573], [9.909, 7.412, 22.102], [4.66, 3.915, 22.098], [1.66, 9.541, 18.083], [4.45, 7.465, 19.801], [2.904, 2.278, 15.641], [10.504, 5.811, 19.311], [0.521, 5.662, 21.815], [7.407, 0.582, 19.506], [0.691, 1.173, 16.153], [9.466, 9.318, 17.788], [0.521, 2.162, 21.817], [7.324, 2.854, 13.853], [4.45, 3.91, 20.027], [9.907, 0.462, 19.9], [0.853, 7.412, 23.626], [1.998, 9.161, 23.201], [9.909, 3.912, 22.103], [6.371, 1.071, 14.357], [8.542, 7.414, 23.576], [8.542, 0.412, 23.574], [7.028, 6.894, 16.488], [8.534, 9.254, 19.588], [4.661, 0.415, 22.099], [0.172, 0.559, 17.904], [5.772, 9.165, 21.811], [1.636, 4.871, 18.535], [8.493, 5.666, 21.617], [0.579, 3.911, 15.755], [5.53, 7.136, 14.004], [6.667, 3.52, 15.786], [9.749, 4.069, 20.057], [6.815, 0.313, 17.4], [2.305, 3.334, 11.134], [3.629, 3.737, 17.777], [7.364, 6.231, 13.42], [4.066, 0.611, 14.948], [8.668, 1.393, 17.459], [6.168, 4.341, 12.883], [9.08, 3.735, 16.354], [9.808, 4.334, 11.72], [7.983, 5.748, 11.335], [2.766, 7.595, 13.714], [0.638, 7.716, 13.979], [9.803, 9.402, 13.438], [1.831, 7.081, 19.706], [6.932, 8.612, 18.58], [3.23, 0.798, 10.552], [8.501, 4.526, 13.981], [0.888, 2.006, 14.195], [10.352, 2.789, 18.084], [7.303, 9.595, 13.832]]}, "run_times": ["melt and quench of 2 cells with the learned potential PET-MAD, 64 runs (167 atoms): 2,022 to 11,481 s each on 4 vCPUs (AMD EPYC, Intel Xeon).", "r²SCAN relaxation, 128 runs (167 atoms): 419 to 11,751 s each on 16 vCPUs (AMD EPYC, Intel Xeon).", "HSE06 single point, 4 runs (167 atoms): 603 to 1,278 s each on 16 vCPUs (AMD EPYC, Intel Xeon)."]}